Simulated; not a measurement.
{"material": "amorphous Al₆₃Zr₂₇Hf₁₀ oxide", "family": "amorphous high-κ oxides", "design": {"base": "Al", "second": "Zr", "second_percent": 27, "third": "Hf", "third_percent": 10, "fourth": null, "fourth_percent": 0, "nitrogen": 0}, "nominal_atomic_percent": {"Al": 23.46, "Hf": 3.72, "O": 62.76, "Zr": 10.06}, "method": "One cell of this glass, which learned potentials quenched from the melt and DFT then relaxed. One cell's values scatter about the glass's. Springs kept the hot anions from pairing. So fast a quench leaves more disorder than a real glass has, and the composition may really crystallise or unmix. VASP then calculated the cells in r²SCAN+rVV10 at one k-point, without spin. A learned potential proposes how the ions follow a strain or a field, and directions in which it slides are pinned. That can leave one cell's modulus a fifth too high. The moduli are Voigt's averages, an upper bound. Neighbours are counted within 1.32 times the cation's usual distance to its three nearest anions, and their means are over the cations. The mean bond length averages each kind of bond's median. The formation energy is from the elements' crystals and molecules, with no correction. The electrons' responses are plain r²SCAN's. The spectrum is of independent electrons on a finer mesh, with the empty bands raised by HSE06's shift. Tauc's line is fitted where α is 30,000 to 200,000 per cm, and no gap is given where it ends well below the cells' lowest transitions. The index is at 633 nm, from ε∞ in a finite field, with that spectrum's dispersion.", "check_against_measurements": {"summary": "Against measurements on dense films and bulk glasses of oxides and oxynitrides, this method's mean error, and its root-mean-square error in a change, were: density 1% low and 5% (45 cases); Young's modulus 18% low and 21% (29 cases); index 1% high and 3% (34 cases); dielectric constant κ 3% low and 37% (76 cases); Tauc gap 13% low and 23% (31 cases, and 1 with no value). Over amorphous materials of all sorts, they were 1% high and 2% for 50 bond lengths, and 1% high and 13% for 53 coordination numbers. No formation energy or thermal conductivity was compared.", "properties": {"density": {"bar": "met", "least_change_taken_as_resolved": "12%"}, "Young's modulus": {"bar": "missed, with an error in a change of 21% (23% among films), against a bar of 11% and 64% for predicting no change", "least_change_taken_as_resolved": "26%"}, "refractive index": {"bar": "missed, with an error in a change of 4.1% among films, against a bar of 3.5% and 19% for predicting no change", "least_change_taken_as_resolved": "7%"}, "dielectric constant κ": {"bar": "missed, with an error in a change of 37% (45% among films), against a bar of 15% and 90% for predicting no change", "least_change_taken_as_resolved": "57%"}, "Tauc gap": {"bar": "missed, with an error in a change of 23%, against a bar of 9% and 39% for predicting no change", "least_change_taken_as_resolved": "26%"}, "mean bond length": {"bar": "missed, with an error in a change of 2.7% among films, against a bar of 2% and 22% for predicting no change", "least_change_taken_as_resolved": "4%"}, "mean coordination number": {"bar": "missed, with an error in a change of 13% (15% among films), against a bar of 10% and 69% for predicting no change", "least_change_taken_as_resolved": "17%"}}}, "atoms_in_the_cell": {"Al": 24, "Hf": 4, "O": 64, "Zr": 10}, "density_g_per_cm3": 4.749, "youngs_modulus_gpa": 156.091, "mean_coordination": 5.289, "mean_bond_length_angstrom": 1.955, "formation_energy_ev_per_atom": -3.393, "bulk_modulus_gpa": 130.446, "shear_modulus_gpa": 60.009, "failures": [], "structure_from_the_learned_potential": {"cubic_cell_side_angstrom": 10.501, "positions_angstrom": {"Al": [[6.489, 10.254, 5.345], [1.718, 4.324, 0.456], [3.694, 3.62, 2.356], [6.257, 10.425, 0.781], [2.91, 6.476, 2.6], [7.428, 5.555, 9.556], [3.751, 8.889, 4.653], [9.952, 0.517, 3.753], [2.141, 6.794, 9.362], [9.431, 2.672, 1.335], [2.566, 1.256, 0.19], [8.102, 8.561, 2.93], [9.1, 9.985, 0.528], [4.13, 9.307, 9.668], [1.496, 8.827, 0.878], [9.678, 8.288, 9.024], [0.052, 0.984, 9.083], [1.522, 4.332, 7.802], [8.891, 9.351, 6.123], [6.982, 9.927, 8.532], [4.334, 4.951, 8.468], [7.118, 1.918, 2.684], [4.444, 8.294, 7.232], [4.955, 8.247, 2.229]], "Hf": [[6.033, 2.692, 10.415], [1.517, 9.211, 6.961], [0.57, 1.914, 5.949], [9.623, 5.797, 0.945]], "O": [[2.475, 4.727, 9.266], [1.659, 1.617, 9.271], [7.739, 9.879, 1.654], [1.838, 6.181, 4.081], [4.97, 9.502, 5.778], [4.591, 3.172, 8.945], [6.583, 0.74, 9.698], [4.736, 1.661, 6.427], [7.798, 9.132, 4.652], [9.29, 7.136, 2.45], [5.555, 8.888, 8.542], [5.178, 7.042, 6.182], [4.529, 4.567, 6.568], [4.023, 7.355, 3.826], [7.416, 5.515, 0.855], [7.052, 5.764, 4.432], [9.387, 4.324, 2.462], [9.868, 1.876, 7.753], [0.097, 8.342, 5.706], [5.987, 5.68, 8.584], [7.716, 2.654, 1.043], [9.783, 0.335, 5.515], [8.919, 6.578, 9.655], [10.366, 8.769, 0.26], [2.153, 9.683, 4.466], [8.865, 8.04, 7.368], [3.966, 0.639, 9.851], [8.963, 1.681, 2.896], [1.661, 5.596, 6.6], [0.804, 7.475, 8.302], [2.102, 2.954, 6.948], [4.449, 6.623, 1.601], [5.118, 3.957, 1.281], [6.805, 3.539, 3.393], [0.122, 9.873, 8.359], [9.913, 9.431, 3.043], [7.459, 10.312, 6.88], [9.819, 1.08, 0.228], [1.019, 6.135, 0.209], [0.957, 1.511, 3.933], [6.478, 1.197, 4.31], [9.701, 3.364, 5.596], [5.742, 1.353, 1.61], [1.998, 0.004, 1.316], [6.58, 7.676, 2.617], [1.761, 7.832, 2.257], [1.932, 0.603, 6.638], [7.544, 3.724, 9.216], [2.691, 8.315, 10.217], [2.495, 4.889, 1.943], [7.043, 3.544, 6.099], [3.633, 6.702, 8.333], [4.313, 9.731, 3.104], [9.759, 6.067, 4.864], [2.635, 2.674, 1.145], [8.3, 9.373, 9.556], [8.281, 5.501, 7.183], [3.795, 2.252, 3.594], [10.324, 4.551, 8.034], [5.132, 9.119, 0.663], [0.017, 3.777, 0.416], [3.281, 9.576, 8.022], [4.406, 4.68, 3.852], [2.935, 7.976, 6.105]], "Zr": [[8.626, 3.453, 7.53], [8.596, 4.407, 4.258], [0.36, 7.568, 3.805], [6.437, 5.614, 6.419], [3.433, 1.469, 7.869], [3.349, 6.005, 5.484], [10.109, 6.376, 6.842], [2.725, 0.585, 3.18], [6.067, 5.553, 2.447], [5.318, 2.897, 4.987]]}}, "structure_relaxed_by_dft": {"cubic_cell_side_angstrom": 10.486, "positions_angstrom": {"Al": [[6.47, 10.246, 5.343], [1.716, 4.318, 0.454], [3.685, 3.613, 2.35], [6.238, 10.413, 0.78], [2.903, 6.458, 2.593], [7.431, 5.562, 9.515], [3.739, 8.871, 4.645], [9.938, 0.515, 3.753], [2.138, 6.787, 9.344], [9.421, 2.666, 1.339], [2.555, 1.252, 0.188], [8.085, 8.546, 2.93], [9.094, 9.962, 0.557], [4.121, 9.281, 9.654], [1.496, 8.811, 0.884], [9.67, 8.29, 9.013], [0.047, 0.982, 9.073], [1.521, 4.32, 7.796], [8.877, 9.344, 6.119], [6.974, 9.912, 8.526], [4.332, 4.947, 8.449], [7.104, 1.91, 2.673], [4.437, 8.274, 7.22], [4.942, 8.23, 2.228]], "Hf": [[6.028, 2.695, 10.397], [1.514, 9.206, 6.929], [0.583, 1.926, 5.943], [9.608, 5.781, 0.933]], "O": [[2.478, 4.726, 9.25], [1.653, 1.622, 9.252], [7.715, 9.871, 1.66], [1.829, 6.156, 4.071], [4.957, 9.483, 5.769], [4.582, 3.17, 8.925], [6.558, 0.746, 9.678], [4.751, 1.654, 6.419], [7.781, 9.128, 4.646], [9.267, 7.118, 2.445], [5.551, 8.87, 8.531], [5.17, 7.029, 6.164], [4.529, 4.559, 6.551], [4.014, 7.344, 3.811], [7.417, 5.508, 0.835], [7.056, 5.759, 4.424], [9.373, 4.314, 2.45], [9.855, 1.867, 7.736], [0.084, 8.323, 5.69], [5.973, 5.68, 8.571], [7.707, 2.645, 1.043], [9.784, 0.326, 5.515], [8.92, 6.586, 9.633], [10.356, 8.753, 0.259], [2.138, 9.662, 4.465], [8.847, 8.038, 7.362], [3.949, 0.625, 9.838], [8.948, 1.688, 2.911], [1.648, 5.587, 6.594], [0.804, 7.472, 8.288], [2.111, 2.955, 6.933], [4.438, 6.607, 1.59], [5.111, 3.95, 1.28], [6.789, 3.532, 3.384], [0.124, 9.862, 8.336], [9.893, 9.42, 3.023], [7.443, 10.307, 6.873], [9.807, 1.074, 0.239], [1.021, 6.122, 0.201], [0.959, 1.507, 3.926], [6.467, 1.193, 4.297], [9.702, 3.375, 5.599], [5.719, 1.355, 1.609], [1.984, 0.004, 1.317], [6.569, 7.659, 2.613], [1.759, 7.817, 2.261], [1.942, 0.611, 6.623], [7.529, 3.723, 9.207], [2.687, 8.299, 10.205], [2.488, 4.878, 1.941], [7.051, 3.547, 6.08], [3.625, 6.694, 8.304], [4.306, 9.718, 3.099], [9.736, 6.05, 4.868], [2.635, 2.672, 1.136], [8.293, 9.373, 9.556], [8.26, 5.5, 7.229], [3.786, 2.253, 3.592], [10.31, 4.536, 8.036], [5.12, 9.103, 0.665], [0.02, 3.765, 0.414], [3.271, 9.551, 8.006], [4.396, 4.679, 3.839], [2.923, 7.955, 6.089]], "Zr": [[8.611, 3.437, 7.527], [8.589, 4.384, 4.248], [0.351, 7.548, 3.8], [6.439, 5.614, 6.403], [3.435, 1.456, 7.856], [3.338, 5.988, 5.474], [10.092, 6.364, 6.846], [2.718, 0.588, 3.174], [6.066, 5.541, 2.436], [5.316, 2.897, 4.976]]}}, "run_times": ["melt and quench on the learned potential PET-MAD-S 1.6, 6 runs (102 atoms): 4,970 to 5,085 s each on 4 vCPUs (AMD EPYC).", "r²SCAN+rVV10 relaxation in VASP, 6 runs (102 atoms): 208 to 537 s each on 16 vCPUs (AMD EPYC, Intel Xeon).", "r²SCAN response to a field in VASP, 4 runs (102 atoms): 674 to 1,593 s each on 16 vCPUs (AMD EPYC, Intel Xeon).", "r²SCAN+rVV10 force constants in VASP, 4 runs (102 atoms): 389 to 716 s each on 16 vCPUs (AMD EPYC, Intel Xeon).", "r²SCAN+rVV10 elastic constants in VASP, 6 runs (102 atoms): 597 to 833 s each on 16 vCPUs (AMD EPYC, Intel Xeon).", "HSE06 levels in VASP, 4 runs (102 atoms): 130 to 137 s each on 16 vCPUs (Intel Xeon).", "r²SCAN optical spectrum in VASP, 4 runs (102 atoms): 390 to 504 s each on 16 vCPUs (AMD EPYC, Intel Xeon)."]}